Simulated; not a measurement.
{"formula": "Ga2O3", "crystal": "β-Ga2O3", "space_group": "C2/m", "property": "how much a point defect lowers the lattice thermal conductivity", "of": {"defect": "Nb on Ga's site", "site": "4i (0.3412, 0, 0.1853)", "charge": 2, "unpaired_electrons": 0, "guest's_distance_from_that_site_in_r²SCAN_Å": 0.09, "masses_amu": {"Nb": 92.9, "Ga": 69.7}, "1e20_per_cm3_as_percent_of_the_atoms": 0.11}, "series": ["Defects on Ga's site in β-Ga2O3, at a charge of +2, as scatterers of heat", "Nb on Ga's site in β-Ga2O3, at each charge, as a scatterer of heat", "Nb on Ga's site in different crystals, at a charge of +2, as a scatterer of heat"], "method": {"programs": "VASP 6.6.1 for the forces, phono3py 4.13 for three-phonon scattering and the Boltzmann equation, FourPhonon 1.3 for four-phonon scattering, and our own scripts for the sum over the three lowest branches, isotope scattering (by Tamura's formula), relaxations, force constants and T-matrix", "steps": ["The defect's spin and starting structure were taken from a separate search of ours in VASP, among several structures. By that search's energies in r²SCAN, set against HSE06's band edges, this is its stable charge for Fermi levels from 0 to 3.14 eV above the valence-band top, in a gap of 4.2 eV.", "It was relaxed in r²SCAN in supercells of 90 and 160 sites, and from r²SCAN's structure in HSE06 and in PBEsol in 90, each at that method's own lattice constants, in a uniform background charge. Its distances and stretching constants are given for the large supercell in r²SCAN, and for the small one in the other two.", "In each of those, force constants were calculated for the guest and its first neighbours, and for any far-moved or spin-bearing atoms and their neighbours, by moves of ±0.02 Å, with symmetry used for equivalent atoms. In r²SCAN's small supercell that was done for the nearest 16 atoms, out to about the second neighbours, and every method takes the outer ones' part from there. HSE06 and PBEsol take the change from the small supercell to the large one from r²SCAN. Further out, to about 9 Å, the change in the force constants comes from the defect's strain and the pure crystal's third-order constants.", "Each phonon's rate of scattering is the T-matrix's, which holds to all orders for one defect in an endless crystal (after Mingo and others, 2010). It's averaged over the defect's orientations, multiplied by the concentration, and added to the phonon's other rates. A rate that is given for a frequency is a weighted mean over the phonons within about 12% of it, each scaled to it as the fourth power (or within about 20% and as the square, for the pure crystal's). So near a sharp resonance it can be far from the rate at that very frequency. Mass and bonds interfere, so their separate parts don't add up to the whole. A resonance here is a frequency at which one scattering channel's phase shift rises through an odd multiple of π/2, where that channel scatters as strongly as it can. It may be sharp or very broad, and is counted only if the shift goes on by at least 0.1π before it falls back. The shifts are found with the crystal's spectrum smoothed over about 0.2% of its highest frequency, so a resonance that needs a sharper feature of that spectrum, such as a flat band's edge, isn't counted. In 200 tests on coarser grids of frequencies and wavevectors, 96% gave the same result within 3%. In the others the lowest resonance moved by up to 60%, or was found on only one grid.", "The pure crystal was relaxed in each method, at 0 K and with no thermal expansion. HSE06's was relaxed in r²SCAN with the hybrid's change in the forces and stress added, as found in a supercell of 90 atoms.", "Its harmonic force constants come from moving each atom by ±0.02 Å, in r²SCAN in a supercell of 160 atoms. HSE06's and PBEsol's are those, plus the method's own difference from r²SCAN in 90 atoms. Each supercell has one k-point, away from Γ, and a cutoff of 420 eV. The dipoles' long-range part has VASP's Born charges in PBEsol, and the electronic permittivity in r²SCAN from our DFT code. It's multiplied by 1.05 in HSE06 and 0.91 in PBEsol, as fitted to their distant force constants.", "Its third- and fourth-order constants were fitted to the forces in small, randomly shaken supercells, in r²SCAN and in PBEsol. HSE06 has no fit of its own. It takes r²SCAN's, with the third order multiplied by 0.99, the ratio of the two methods' cubic forces in one shaken supercell.", "The conductivity is the lattice's alone, with three-phonon, four-phonon and natural isotope scattering, and is a mean over directions unless one is named. Relaxation times were summed over a mesh of 2,990 wavevectors, except in the three lowest branches, which our own script summed over 6,000 distinct ones that crowd towards Γ. There the three- and four-phonon rates are interpolated, with the three-phonon ones near Γ calculated on meshes two and four times as fine. For longer waves than were calculated, both are taken to fall as the square of the frequency. What the full solution of the Boltzmann equation adds to the relaxation times' result was taken from a mesh of 126 wavevectors, and the tunnelling between branches was added."], "known_error": "This method missed our pass mark against measurements at 300 K. For 11 impurities that give few free carriers, r²SCAN's added thermal resistivity is typically off by a factor of 1.6, either way, where the mark was 1.5. The worst three are off by 2.5 to 3, and the conductivity itself typically by 22%. Of 21 pairs of their samples that differ clearly, 15 are in the right order. A twelfth impurity gave no result. No oxide is in that check. It's much worse for dopants that give free carriers. For five in Si, 3C-SiC and GaN, the measured added resistivity is typically four times r²SCAN's, and can be far more, probably because the carriers' own scattering is left out. So these values aren't those of a crystal with that many free carriers. The change in the force constants is cut off beyond the nearest atoms, in every method alike. Against r²SCAN's own forces for a frozen sound wave, on ten dopants, that put the bonds' part of the scattering off by about 10% in the middle of the acoustic band, and by a typical factor of 1.5 (2.7 at worst) at the lowest frequencies tested, either way. Against published calculations of 12 defects, r²SCAN's added resistivity is within 40% for nine. For three shallow dopants it's about two to four times smaller than theirs, which we haven't explained."}, "results": {"r²SCAN": {"mean_conductivity_at_300_K_without_free_carriers_W_per_m_K": {"pure": 19.0, "1e17 per cm³": 19.0, "1e18 per cm³": 19.0, "1e19 per cm³": 18.5, "1e20 per cm³": 15.5, "1e21 per cm³": 8.96}, "defects_per_cm3_that_lower_it_by": {"a tenth": 4.3e+19, "half": 8.2e+20}, "with_1e20_defects_per_cm3": {"fall_at_300_K_percent": 18, "added_thermal_resistivity_at_300_K_m_K_per_kW": 12, "conductivity_at_300_K_with_part_of_the_scattering_W_per_m_K": {"the change of mass alone": 18.8, "the change of the bonds alone": 15.8}, "other_conductivities_W_per_m_K": {"along a, at 300 K": {"pure": 14.1, "with_defects": 11.9}, "along b, at 300 K": {"pure": 24.5, "with_defects": 19.4}, "across a and b, at 300 K": {"pure": 18.6, "with_defects": 15.3}, "at 200 K": {"pure": 32.5, "with_defects": 23.7}, "at 400 K": {"pure": 13.6, "with_defects": 11.7}, "at 600 K": {"pure": 8.71, "with_defects": 7.91}, "with boundaries that limit free paths to 20 nm, at 300 K": {"pure": 6.17, "with_defects": 5.25}, "with boundaries that limit free paths to 100 nm, at 300 K": {"pure": 10.2, "with_defects": 8.12}, "with boundaries that limit free paths to 1000 nm, at 300 K": {"pure": 15.0, "with_defects": 11.8}}, "below_which_half_of_the_heat_is_carried_by_relaxation_times_at_300_K": {"frequency_THz": {"pure": 2.3}, "free_path_nm": {"pure": 79}}, "mean_scattering_rates_of_phonons_at_300_K_per_ns": {"1 THz": {"by_the_defects": 0.65, "by_their_mass_alone": 0.0092, "by_their_bonds_alone": 0.62, "in_the_pure_crystal": 16}, "1.5 THz": {"by_the_defects": 3.6, "by_their_mass_alone": 0.052, "by_their_bonds_alone": 3.2, "in_the_pure_crystal": 36}, "2 THz": {"by_the_defects": 20, "by_their_mass_alone": 0.21, "by_their_bonds_alone": 16, "in_the_pure_crystal": 63}, "3 THz": {"by_the_defects": 120, "by_their_mass_alone": 1.4, "by_their_bonds_alone": 110, "in_the_pure_crystal": 130}, "4 THz": {"by_the_defects": 93, "by_their_mass_alone": 8.2, "by_their_bonds_alone": 92, "in_the_pure_crystal": 210}, "6 THz": {"by_the_defects": 78, "by_their_mass_alone": 6.0, "by_their_bonds_alone": 76, "in_the_pure_crystal": 320}}}, "lowest_resonance": {"frequency_THz": 2.7}, "the_guest's_neighbours": [{"to": "2 O", "distance_Å": 1.91, "stretching_constant_eV_per_Å2": 15.5}, {"to": "1 O", "distance_Å": 1.96, "stretching_constant_eV_per_Å2": 10.1}, {"to": "1 O", "distance_Å": 2.02, "stretching_constant_eV_per_Å2": 6.7}, {"to": "2 O", "distance_Å": 2.11, "stretching_constant_eV_per_Å2": 2.6}], "Ga's_neighbours_in_the_pure_crystal": [{"to": "3 O", "distance_Å": 1.95, "stretching_constant_eV_per_Å2": 6.1}, {"to": "1 O", "distance_Å": 2.01, "stretching_constant_eV_per_Å2": 3.3}, {"to": "2 O", "distance_Å": 2.08, "stretching_constant_eV_per_Å2": 1.2}], "principal_stiffnesses_against_moving_that_atom_alone_eV_per_Å2": {"Nb": [24.5, 28.6, 34.9], "Ga in the pure crystal": [13.7, 18.4, 19.8]}}, "HSE06": {"mean_conductivity_at_300_K_without_free_carriers_W_per_m_K": {"pure": 16.4, "1e17 per cm³": 16.4, "1e18 per cm³": 16.4, "1e19 per cm³": 16.0, "1e20 per cm³": 13.7, "1e21 per cm³": 8.05}, "defects_per_cm3_that_lower_it_by": {"a tenth": 5e+19, "half": 9.3e+20}, "with_1e20_defects_per_cm3": {"fall_at_300_K_percent": 17, "added_thermal_resistivity_at_300_K_m_K_per_kW": 12, "conductivity_at_300_K_with_part_of_the_scattering_W_per_m_K": {"the change of mass alone": 16.3, "the change of the bonds alone": 13.9}, "other_conductivities_W_per_m_K": {"along a, at 300 K": {"pure": 12.1, "with_defects": 10.4}, "along b, at 300 K": {"pure": 20.9, "with_defects": 17.0}, "across a and b, at 300 K": {"pure": 16.3, "with_defects": 13.7}, "at 200 K": {"pure": 27.7, "with_defects": 20.8}, "at 400 K": {"pure": 11.8, "with_defects": 10.3}, "at 600 K": {"pure": 7.61, "with_defects": 7.01}, "with boundaries that limit free paths to 20 nm, at 300 K": {"pure": 5.65, "with_defects": 4.88}, "with boundaries that limit free paths to 100 nm, at 300 K": {"pure": 9.04, "with_defects": 7.38}, "with boundaries that limit free paths to 1000 nm, at 300 K": {"pure": 13.1, "with_defects": 10.5}}, "below_which_half_of_the_heat_is_carried_by_relaxation_times_at_300_K": {"frequency_THz": {"pure": 2.2}, "free_path_nm": {"pure": 74}}, "mean_scattering_rates_of_phonons_at_300_K_per_ns": {"1 THz": {"by_the_defects": 1.0, "by_their_mass_alone": 0.0091, "by_their_bonds_alone": 0.98, "in_the_pure_crystal": 21}, "1.5 THz": {"by_the_defects": 5.7, "by_their_mass_alone": 0.052, "by_their_bonds_alone": 5.4, "in_the_pure_crystal": 47}, "2 THz": {"by_the_defects": 33, "by_their_mass_alone": 0.21, "by_their_bonds_alone": 28, "in_the_pure_crystal": 82}, "3 THz": {"by_the_defects": 140, "by_their_mass_alone": 1.6, "by_their_bonds_alone": 140, "in_the_pure_crystal": 160}, "4 THz": {"by_the_defects": 98, "by_their_mass_alone": 9.7, "by_their_bonds_alone": 96, "in_the_pure_crystal": 280}, "6 THz": {"by_the_defects": 78, "by_their_mass_alone": 6.3, "by_their_bonds_alone": 77, "in_the_pure_crystal": 380}}}, "lowest_resonance": {"frequency_THz": 2.7}, "the_guest's_neighbours": [{"to": "2 O", "distance_Å": 1.89, "stretching_constant_eV_per_Å2": 15.7}, {"to": "1 O", "distance_Å": 1.95, "stretching_constant_eV_per_Å2": 9.8}, {"to": "1 O", "distance_Å": 2.01, "stretching_constant_eV_per_Å2": 6.9}, {"to": "2 O", "distance_Å": 2.1, "stretching_constant_eV_per_Å2": 2.4}], "Ga's_neighbours_in_the_pure_crystal": [{"to": "2 O", "distance_Å": 1.94, "stretching_constant_eV_per_Å2": 5.8}, {"to": "1 O", "distance_Å": 1.94, "stretching_constant_eV_per_Å2": 5.4}, {"to": "1 O", "distance_Å": 2.01, "stretching_constant_eV_per_Å2": 3.1}, {"to": "2 O", "distance_Å": 2.08, "stretching_constant_eV_per_Å2": 0.8}], "principal_stiffnesses_against_moving_that_atom_alone_eV_per_Å2": {"Nb": [25.6, 29.4, 35.7], "Ga in the pure crystal": [13.3, 17.4, 19.4]}}, "PBEsol": {"mean_conductivity_at_300_K_without_free_carriers_W_per_m_K": {"pure": 17.2, "1e17 per cm³": 17.2, "1e18 per cm³": 17.2, "1e19 per cm³": 16.7, "1e20 per cm³": 14.0, "1e21 per cm³": 7.97}, "defects_per_cm3_that_lower_it_by": {"a tenth": 4.2e+19, "half": 7.8e+20}, "with_1e20_defects_per_cm3": {"fall_at_300_K_percent": 19, "added_thermal_resistivity_at_300_K_m_K_per_kW": 14, "conductivity_at_300_K_with_part_of_the_scattering_W_per_m_K": {"the change of mass alone": 17.0, "the change of the bonds alone": 14.2}, "other_conductivities_W_per_m_K": {"along a, at 300 K": {"pure": 12.5, "with_defects": 10.5}, "along b, at 300 K": {"pure": 22.4, "with_defects": 17.7}, "across a and b, at 300 K": {"pure": 16.8, "with_defects": 13.7}, "at 200 K": {"pure": 29.1, "with_defects": 21.1}, "at 400 K": {"pure": 12.3, "with_defects": 10.6}, "at 600 K": {"pure": 7.93, "with_defects": 7.19}, "with boundaries that limit free paths to 20 nm, at 300 K": {"pure": 5.83, "with_defects": 4.95}, "with boundaries that limit free paths to 100 nm, at 300 K": {"pure": 9.48, "with_defects": 7.54}, "with boundaries that limit free paths to 1000 nm, at 300 K": {"pure": 13.8, "with_defects": 10.8}}, "below_which_half_of_the_heat_is_carried_by_relaxation_times_at_300_K": {"frequency_THz": {"pure": 2.2}, "free_path_nm": {"pure": 72}}, "mean_scattering_rates_of_phonons_at_300_K_per_ns": {"1 THz": {"by_the_defects": 0.86, "by_their_mass_alone": 0.011, "by_their_bonds_alone": 0.82, "in_the_pure_crystal": 18}, "1.5 THz": {"by_the_defects": 5.0, "by_their_mass_alone": 0.061, "by_their_bonds_alone": 4.4, "in_the_pure_crystal": 40}, "2 THz": {"by_the_defects": 34, "by_their_mass_alone": 0.26, "by_their_bonds_alone": 25, "in_the_pure_crystal": 70}, "3 THz": {"by_the_defects": 130, "by_their_mass_alone": 1.9, "by_their_bonds_alone": 120, "in_the_pure_crystal": 140}, "4 THz": {"by_the_defects": 88, "by_their_mass_alone": 7.7, "by_their_bonds_alone": 86, "in_the_pure_crystal": 230}, "6 THz": {"by_the_defects": 80, "by_their_mass_alone": 4.3, "by_their_bonds_alone": 79, "in_the_pure_crystal": 350}}}, "lowest_resonance": {"frequency_THz": 2.5}, "the_guest's_neighbours": [{"to": "2 O", "distance_Å": 1.9, "stretching_constant_eV_per_Å2": 15.3}, {"to": "1 O", "distance_Å": 1.96, "stretching_constant_eV_per_Å2": 10.3}, {"to": "1 O", "distance_Å": 2.02, "stretching_constant_eV_per_Å2": 6.7}, {"to": "2 O", "distance_Å": 2.11, "stretching_constant_eV_per_Å2": 2.6}], "Ga's_neighbours_in_the_pure_crystal": [{"to": "3 O", "distance_Å": 1.95, "stretching_constant_eV_per_Å2": 5.7}, {"to": "1 O", "distance_Å": 2.02, "stretching_constant_eV_per_Å2": 3.2}, {"to": "2 O", "distance_Å": 2.08, "stretching_constant_eV_per_Å2": 1.2}], "principal_stiffnesses_against_moving_that_atom_alone_eV_per_Å2": {"Nb": [23.5, 27.3, 33.6], "Ga in the pure crystal": [12.6, 16.7, 18.4]}}}, "agreement": "At 300 K, 1e20 of these defects per cm³ lower the mean conductivity by 18% in r²SCAN, 17% in HSE06 and 19% in PBEsol. So the methods agree closely on the added resistivity, whose largest value is 1.14 times the smallest. Beside that of the Ga that it replaces, the guest's mean stiffness is 70% higher in r²SCAN, 81% higher in HSE06 and 77% higher in PBEsol. In every method the change of the bonds alone scatters more than that of mass. The lowest resonance is at 2.7 THz in r²SCAN, 2.7 THz in HSE06 and 2.5 THz in PBEsol.", "structure": {"host": {"cell_in_Å": {"r²SCAN": {"a": 12.276, "b": 3.047, "c": 5.822, "β": 103.8}, "HSE06": {"a": 12.285, "b": 3.042, "c": 5.807, "β": 103.736}, "PBEsol": {"a": 12.273, "b": 3.049, "c": 5.811, "β": 103.733}}, "sites_in_r²SCAN": [["Ga", "4i", 0.0907, 0.0, 0.295], ["Ga", "4i", 0.3412, 0.0, 0.1853], ["O", "4i", 0.1647, 0.0, 0.6094], ["O", "4i", 0.1733, 0.0, 0.0629], ["O", "4i", 0.4963, 0.0, 0.7561]], "starting_structure": "a measured one from the Crystallography Open Database"}, "the_guest's_place_in_r²SCAN_as_fractions_of_the_cell": [0.343, 0.0, 0.202], "nearby_atoms_in_r²SCAN_in_Å_from_the_guest_with_x_along_a_and_y_in_the_plane_of_a_and_b": [["Nb", 0.0, 0.0, 0.0], ["O", -0.31, -1.51, 1.12], ["O", -0.31, 1.51, 1.12], ["O", 1.94, 0.0, 0.25], ["O", -1.89, 0.0, -0.71], ["O", 0.19, -1.48, -1.49], ["O", 0.19, 1.48, -1.49], ["Ga", 0.02, 3.14, -0.13], ["Ga", 0.02, -3.14, -0.14], ["Ga", -1.75, -1.56, -2.23], ["Ga", -1.75, 1.56, -2.23], ["O", 1.12, 0.0, 3.09], ["Ga", 0.14, -1.54, 2.98], ["Ga", 0.14, 1.55, 2.98], ["Ga", -3.33, 0.0, 0.56]]}, "notes": {"on all the methods": ["These values are for this defect alone, spread at random, with no clusters or precipitates. The higher concentrations may be far more than the crystal can dissolve.", "A charged defect comes with free carriers or with other defects that balance its charge, and their own scattering is left out, as is any heat that carriers conduct. For a shallow dopant, the free carriers can scatter more than the dopant does.", "The charge's pull on the ions is included only within the supercell. In 16 tests in r²SCAN, carrying it on to 11 Å by Coulomb's law typically raised the added resistivity by about 10% (from −4 to +21%), so it's probably a little low here, unless other charges screen that pull. The rates at the lowest frequencies typically rose by half, and at most nearly threefold, while some others fell. In 56 more tests it moved the lowest resonance by over 10% in about a tenth, and at most by a factor of two.", "Spin–orbit coupling is left out.", "In r²SCAN, the added resistivity at 1e20 per cm³ changes by 3.4% without the finest mesh of wavevectors, by relaxation times, and by 10% if the second neighbours' own force constants come from the strain alone.", "One of the pure crystal's shear moduli can be found from its long waves in two ways, which elasticity requires to agree. As speeds of sound, they differ by 8% in r²SCAN, probably from errors in the supercell's most distant force constants. ", "The pure crystal's own force constants and scattering rates were calculated once beforehand, in 1,291 core-hours, which the runs below leave out.", "VASP prints its BRMIX warning once in a charged cell's first, rough run, since that starts from neutral atoms' density. That one is harmless."]}, "run_times": ["r²SCAN relaxation in VASP, 2 runs (90 atoms): 924 to 1,565 s each on 16 vCPUs (AMD EPYC, Intel Xeon).", "r²SCAN force constants in VASP, 5 runs (90 atoms): 1,446 to 2,280 s each on 16 vCPUs (AMD EPYC, Intel Xeon).", "the change in the force constants, and the supercell's stability, 4 runs: 1 to 3 s each on 4 vCPUs (AMD EPYC).", "r²SCAN relaxation in VASP, 2 runs (160 atoms): 565 to 1,992 s each on 32 vCPUs (AMD EPYC).", "r²SCAN force constants in VASP, 5 runs (160 atoms): 1,847 to 2,667 s each on 32 vCPUs (AMD EPYC).", "the T-matrix, and the Boltzmann equation in phono3py, 3 runs: 122 to 215 s each on 16 vCPUs (AMD EPYC, Intel Xeon).", "the scattering's phase shifts, for any resonances, 3 runs: 51 to 97 s each on 16 vCPUs (AMD EPYC, Intel Xeon).", "HSE06 relaxation in VASP, 2 runs (90 atoms): 820 to 1,829 s each on 32 vCPUs (AMD EPYC).", "HSE06 force constants in VASP, 5 runs (90 atoms): 2,527 to 4,438 s each on 32 vCPUs (AMD EPYC, Intel Xeon).", "PBEsol relaxation in VASP (90 atoms): 325 s on 16 vCPUs (AMD EPYC).", "PBEsol force constants in VASP (90 atoms): 2,174 s on 16 vCPUs (AMD EPYC)."]}